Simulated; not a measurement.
{"formula": "Nd2HgO4", "space_group": "C2/m", "property": "orbital make-up of the electronic states", "method": {"name": "r²SCAN, with Löwdin's projections of the states", "program": "our DFT code", "known_error": "In our tests on 61 crystals, our DFT code and VASP agreed within 0.05 eV on a centre and 1 point on a share nine times in ten, but another choice of orbitals often changes a share by 10 to 60% of itself, and typically moves a centre by 0.1 eV, or by 0.3 for an early metal's d and 0.7 for a metal's p."}, "notes": ["Our DFT code projects the states on free atoms' orbitals, made orthogonal by Löwdin's method, and our own script averages over energy, so counts and shares are approximate.", "A shell's centre is the mean energy of the middle 80% of its filled states, over all its element's atoms, and its marks are the means around their 10% and 90% points. Its count includes its share of the bonds, so a formally empty shell has one too.", "What a shell has below the lowest energy that is counted, as in the 2s bands of N, O and F, is left out, so its count can be short.", "Energies are from the valence-band top, and states are counted down to −12 eV, or −17 for Hg 5d. A shell may have gaps between its marks, so its centre is a mean and needn't be a level. Weight in a distant band can pull a mark far out, and the centre too.", "The shares of the highest filled and the lowest empty state are means over any states that are degenerate with them. Those within 0.3 eV can differ, since a flatter band nearby can outweigh that state.", "The d shell of Nd is wide enough to take in part of the neighbours' states, so its weight in the filled states can be too high.", "These states are calculated without spin–orbit coupling, which would split Hg 5d.", "The remaining notes are on the crystal's structure and ground state.", "Nd is calculated as trivalent, with its 4f electrons held in the core, so their moment and levels are left out. Its PAW file is pslibrary's, regenerated with an added f projector that was set by agreement with VASP.", "The gap in r²SCAN is usually too narrow, but the 4f levels that are left out, above all Pr's and Tb's, can really lie inside a wide gap, and make the real one narrower still.", "The ground state's values with spin–orbit coupling are our DFT code's without it, plus the changes that VASP finds in r²SCAN, since our DFT code can't add it with our PAW files that hold 4f electrons in the core."], "caution": "Some of these results are doubtful; see the notes after them.", "structure": {"cell": {"a": 13.905, "b": 3.819, "c": 10.279, "beta": 121.03}, "sites": [["Nd", "4i", 0.1198, 0, 0.4588], ["Nd", "4i", 0.3406, 0, 0.2007], ["Hg", "4i", 0.3852, 0, 0.8388], ["O", "4i", 0.0805, 0, 0.6541], ["O", "4i", 0.2706, 0, 0.3883], ["O", "4i", 0.2974, 0, 0.9417], ["O", "4i", 0.4632, 0, 0.7231]], "relaxed_in": "r²SCAN", "starting_structure": "a calculated one from the Materials Project"}, "values": {"filled_shells": {"Nd 5d": {"electrons_per_atom": 1.2, "centre_eV": -2.02, "lower_mark_eV": -3.8, "upper_mark_eV": -0.7}, "Hg 5d": {"electrons_per_atom": 9.7, "centre_eV": -6.07, "lower_mark_eV": -6.7, "upper_mark_eV": -4.2}, "O 2p": {"electrons_per_atom": 4.9, "centre_eV": -1.48, "lower_mark_eV": -3.6, "upper_mark_eV": -0.3}}, "shares_within_0.3_eV_of_the_valence_band_top_percent": {"O 2p": 91, "Nd 5d": 3, "Hg 5d": 2, "the rest": 4}, "shares_within_0.3_eV_of_the_conduction_band_bottom_percent": {"O 2p": 29, "Hg 5d": 11, "Nd 5d": 7, "the rest": 53}, "shares_of_the_highest_filled_state_percent": {"O 2p": 90, "Hg 5d": 3, "Nd 5d": 2, "the rest": 4}, "shares_of_the_lowest_empty_state_percent": {"O 2p": 28, "Hg 5d": 13, "Nd 5d": 7, "the rest": 52}}, "ground_state": {"method": "r²SCAN", "program": "our DFT code", "energy_above_hull_meV_per_atom": 0, "magnetic_order_without_4f_moments": "none"}, "notes_on_the_results": {"notes": ["The rest of the states lies in shells that aren't named, such as most elements' outer s, or in no orbital, as between the atoms. At the conduction-band bottom it is so large that the named shells are a poor description. Most metals' empty p shells aren't projected on, so their neighbours' counts and shares take in part of that weight."]}, "run_times": {"this_property": ["Our DFT code, r²SCAN single point with density of states (14 atoms, 7×7×7 k-mesh, 16×16×16 k-mesh for the density of states): 2.1 min on 16 vCPUs (AMD EPYC)."]}}